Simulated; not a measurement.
{"formula": "AsHS2", "space_group": "Pna2_1", "property": "refractive index and optical absorption", "method": {"name": "r²SCAN+rVV10 by independent particles, moved to HSE06's gap, without excitons, local fields, phonons or spin–orbit coupling", "program": "dft", "known_error": "In our tests on 54 crystals with direct gaps over 1.2 eV, it missed the refractive index measured below the gap by 3% on average, while Abbe numbers were about a quarter too high, and absorption near the edge was often only half the measured."}, "notes": ["Local fields would lower the index and the absorption most for light polarised perpendicular to its chains.", "The onsets share the error of HSE06's gap. In our tests on 150 semiconductors to which it gave 1 to 4 eV, HSE06 missed the measured gap by 0.3 eV on average, and was up to about 1 eV too narrow in ionic ones.", "Coordinates of k are in the reciprocal axes of the conventional cell.", "The remaining notes are on the crystal's structure and ground state.", "The gap in r²SCAN+rVV10 is typically 20 to 30% too narrow, by our tests."], "caution": "The crystal's structure or ground state is in some doubt; see the notes after the results.", "values": {"refractive_index_at_long_wavelengths": 2.48, "electronic_permittivity": 6.13, "refractive_index_at_589_nm": 2.63, "refractive_index_at_589_nm_by_polarisation": {"along a": 2.53, "along b": 2.73, "along c": 2.63}, "birefringence_at_long_wavelengths": 0.167, "birefringence_at_589_nm": 0.196, "abbe_number": 12, "onset_of_direct_absorption_at_1_per_μm_eV": 3.55, "onset_above_band_gap_eV": 0.13, "onset_of_direct_absorption_at_10_per_μm_eV": 3.6, "direct_absorption_at_589_nm_per_μm": 0, "efficiency_of_an_ideal_solar_cell_0.5_μm_thick_by_direct_absorption_percent": 1.0}, "structure": {"cell": {"a": 8.267, "b": 9.175, "c": 4.131}, "sites": [["As", "4a", 0.0909, 0.1359, 0], ["H", "4a", 0.085, 0.4107, 0.2153], ["S", "4a", 0.0212, 0.6892, 0.8289], ["S", "4a", 0.1555, 0.9522, 0.3578]], "relaxed_in": "r²SCAN+rVV10", "starting_structure": "a calculated one from the Alexandria database"}, "ground_state": {"method": "r²SCAN+rVV10", "program": "dft", "energy_above_hull_meV_per_atom": 1, "magnetic_order": "none"}, "notes_on_the_results": {"notes": ["Every transition is moved up by 0.66 eV, which makes the least direct gap 3.55 eV, as in HSE06. The band gap in HSE06 is 3.41 eV, and without phonons nothing is absorbed between the two.", "The transition across r²SCAN+rVV10's least direct gap, at a point near k = (0.4, 0.04, 0.17), is allowed: its Kane energy 2|p|²/m is 1.34 eV, as a mean over polarisations (0.99 along a, 0.58 along b and 2.4 along c). That is summed over the 2 transitions within about 0.03 eV of the lowest.", "Up to 11 eV, the mean ε₂, smoothed by 0.1 eV, has peaks of 12 at 5.0 eV and 7.4 at 7.6 eV.", "The remaining notes are on the crystal's structure and ground state.", "The crystal's relaxation moved far from the starting structure."]}, "run_times": {"this_property": ["HSE06 single point with band energies (16 atoms, 32 k-points, bands at 5 k-points): 39 s on 16 vCPUs (Intel Xeon).", "r²SCAN+rVV10 single point with independent-particle optics (16 atoms, 60 k-points, 30-point k-mesh for the optics, 117 bands, k·p interpolation between the k-points): 61 s on 4 vCPUs (Intel Xeon).", "r²SCAN+rVV10 single point with independent-particle optics (16 atoms, 60 k-points, 1 k-point for the optics, 29 empty bands): 43 s on 4 vCPUs (Intel Xeon).", "Together these used 17 vCPU-minutes."]}}